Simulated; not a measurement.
{"formula": "C7H3F3O2", "space_group": "P2_1/c", "property": "spin–orbit splittings at the band edges", "method": {"name": "r²SCAN with spin–orbit coupling", "program": "dft", "known_error": "In our tests on 11 semiconductors with no atom heavier than tellurium, r²SCAN's split-off energies were typically 5% under the measured ones (in Carrier and Wei, arXiv:cond-mat/0403409), while its gaps are usually too narrow, and its spin splittings have had only one test against measurement (Sakano et al., arXiv:1205.3005)."}, "notes": ["The bands, and so the gap, were made self-consistent with spin–orbit coupling, with no atom moved.", "The crystal has an inversion, which with time reversal keeps every level twofold, so no band's spins are split.", "Coordinates of k are in the reciprocal axes of the conventional cell.", "The remaining notes are on the crystal's structure and ground state.", "In a crystal of molecules, the gap in r²SCAN+rVV10 was typically 35 to 45% narrower than by G₀W₀ in our tests."], "structure": {"cell": {"a": 5.024, "b": 5.061, "c": 23.856, "beta": 97.28}, "sites": [["C", "4e", 0.0702, 0.063, 0.1442], ["C", "4e", 0.0727, 0.593, 0.5958], ["C", "4e", 0.1081, 0.1956, 0.412], ["C", "4e", 0.1108, -0.0137, 0.8179], ["C", "4e", 0.2532, 0.548, 0.5527], ["C", "4e", 0.2862, 0.1412, 0.3738], ["C", "4e", 0.2861, 0.198, 0.8269], ["H", "4e", 0.1051, 0.0737, 0.4493], ["H", "4e", 0.4264, 0.5212, 0.8801], ["H", "4e", 0.5278, 0.174, 0.0291], ["O", "4e", 0.2596, 0.7034, 0.5129], ["O", "4e", 0.4018, 0.1652, 0.0592], ["F", "4e", 0.1125, 0.6664, 0.2726], ["F", "4e", 0.2415, 0.261, 0.1572], ["F", "4e", 0.4543, 0.2574, 0.2892]], "relaxed_in": "r²SCAN+rVV10", "starting_structure": "a measured one from the Crystallography Open Database"}, "values": {"r²SCAN_gap_without_the_coupling_eV": 3.66, "r²SCAN_gap_with_the_coupling_eV": 3.66, "valence_top_at": "zone-boundary point k = (0.5, 0, 0)", "conduction_bottom_at": "zone-boundary point k = (0.5, 0.5, 0)", "valence_spin_splitting_meV": 0, "valence_spin_splitting_coefficient_α_eV_Å": 0, "conduction_spin_splitting_meV": 0, "conduction_spin_splitting_coefficient_α_eV_Å": 0}, "ground_state": {"method": "r²SCAN+rVV10", "program": "dft", "energy_above_hull_meV_per_atom": 266, "magnetic_order": "none"}, "notes_on_the_results": {"notes": ["Without the coupling, neither edge is a threefold level that lies clear of the other bands, so no split-off energy is given.", "The remaining notes are on the crystal's structure and ground state.", "Its volume ends 7% smaller than in the measured structure from which it began. The calculation leaves out thermal and zero-point expansion."]}, "run_times": {"this_property": ["r²SCAN single point, 2 runs (60 atoms): 10 s (25 k-points) and 26 s (64 k-points) on 16 vCPUs (Intel Xeon).", "r²SCAN single point with band energies, 3 runs (60 atoms, 25 k-points): from 19 s (bands at 17 k-points) to 50 s (bands at 63 k-points) on 16 vCPUs (Intel Xeon), summing to 99 s.", "r²SCAN+SOC single point with band energies (60 atoms, 25 k-points, with a search for the band edges over many further k-points): 41 s on 16 vCPUs (Intel Xeon).", "Together these used 47 vCPU-minutes."]}}